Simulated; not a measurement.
{"formula": "FrCuVF6", "space_group": "Imma", "property": "orbital make-up of the electronic states", "method": {"name": "r²SCAN+U (U = 1 eV on V), with Löwdin's projections of the states", "program": "our DFT code", "known_error": "In our tests on eleven compounds of Cr to Ni, VASP's U, which acts on other orbitals than our DFT code's, gave the d states 1 to 9 points more of the valence edge, in one made the lowest empty state another band's, and moved the d states' centre up by up to 0.4 eV and the anion's p down by up to 0.6 in the five where those were compared, while another choice of orbitals often changes a share by 10 to 60% of itself."}, "notes": ["Our DFT code projects the states on free atoms' orbitals, made orthogonal by Löwdin's method, and our own script averages over energy, so counts and shares are approximate.", "A shell's centre is the mean energy of the middle 80% of its filled states, over all its element's atoms, and its marks are the means around their 10% and 90% points. Its count includes its share of the bonds, so a formally empty shell has one too.", "What a shell has below the lowest energy that is counted, as in the 2s bands of N, O and F, is left out, so its count can be short.", "Energies are from the valence-band top, and states are counted down to −12 eV. A shell may have gaps between its marks, so its centre is a mean and needn't be a level. Weight in a distant band can pull a mark far out, and the centre too.", "The U lowers the filled states of the shell that it acts on and raises the empty ones, so these figures depend on its size.", "The shares of the highest filled and the lowest empty state are means over any states that are degenerate with them. Those within 0.3 eV can differ, since a flatter band nearby can outweigh that state.", "The rest of the states lies in shells that aren't named, such as most elements' outer s, or in no orbital, as between the atoms. Most metals' empty p shells aren't projected on, so their neighbours' counts and shares take in part of that weight.", "The values leave out spin–orbit coupling.", "The remaining notes are on the crystal's structure and ground state.", "Nearly all the compounds of Fr from which the hull is built are copies of like elements' compounds, so a missing competing phase is likelier than usual.", "A non-collinear magnetic order, of which none was calculated, may be lower.", "r²SCAN+U can choose the wrong magnetic order, or give one to a crystal that really has none."], "caution": "The crystal's structure or ground state is in some doubt; see the notes after the results.", "values": {"filled_shells": {"Cu 3d": {"electrons_per_atom": 9.1, "centre_eV": -2.74, "lower_mark_eV": -5.9, "upper_mark_eV": -1.2}, "V 3d": {"electrons_per_atom": 2.9, "centre_eV": -2.56, "lower_mark_eV": -6.5, "upper_mark_eV": -0.2}, "F 2p": {"electrons_per_atom": 5.7, "centre_eV": -5.08, "lower_mark_eV": -6.7, "upper_mark_eV": -3.6}}, "shares_within_0.3_eV_of_the_valence_band_top_percent": {"V 3d": 72, "F 2p": 18, "Cu 3d": 8, "the rest": 2}, "shares_within_0.3_eV_of_the_conduction_band_bottom_percent": {"Cu 3d": 74, "F 2p": 19, "V 3d": 4, "the rest": 4}, "shares_of_the_highest_filled_state_percent": {"V 3d": 78, "F 2p": 20, "the rest": 2}, "shares_of_the_lowest_empty_state_percent": {"Cu 3d": 78, "F 2p": 17, "V 3d": 2, "the rest": 4}, "other_spins_edge_below_the_valence_band_top_eV": 0.77, "other_spins_edge_above_the_conduction_band_bottom_eV": 0.12, "top_and_bottom_have_opposite_spins": true}, "structure": {"cell": {"a": 7.112, "b": 7.568, "c": 10.572}, "sites": [["Fr", "4e", 0, 0.25, 0.6217], ["Cu", "4c", 0.25, 0.25, 0.25], ["V", "4a", 0, 0, 0], ["F", "4e", 0, 0.25, 0.3106], ["F", "4e", 0, 0.25, 0.9384], ["F", "16j", 0.192, 0.0496, 0.1212]], "relaxed_in": "r²SCAN+U (U = 1 eV on V)", "starting_structure": "a guess, made by putting other elements into another crystal's structure, with its cell estimated from like compounds, by learned potentials and a fit to DFT's volumes"}, "ground_state": {"method": "r²SCAN+U", "program": "our DFT code", "energy_above_hull_meV_per_atom": 0, "magnetic_order": "ferrimagnetic", "kind_of_order_is_decided_in_this_method": false}, "notes_on_the_results": {"notes": ["The remaining notes are on the crystal's structure and ground state.", "The magnetic order is undecided, since the lowest states are too close to rank with confidence.", "The gap depends on the order: in r²SCAN+U and on the same k-points, another state, with opposed spins and no net moment, has a gap that is 0.08 eV wider.", "In its magnetic order, a distortion shifts atoms by up to 0.01 Å, which is averaged out in the structure that is given.", "The electrons with a U may settle in several states, and this is the lowest that a search found in this cell.", "The crystal has moments on Cu, which has no U, and in our tests on such compounds the gap in r²SCAN+U was typically a third of HSE06's."]}, "run_times": {"this_property": ["Our DFT code, r²SCAN+U single point with density of states (18 atoms, 5×5×5 k-mesh, 810-point k-mesh for the density of states, spin-polarised): 2.6 min on 16 vCPUs (Intel Xeon)."]}}